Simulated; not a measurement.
{"formula": "K2ReOCl5", "space_group": "Pnma", "property": "band gap under pressure", "method": {"name": "r²SCAN+rVV10, from cells of slightly less and more volume with the shape and atoms relaxed, at 0 K", "program": "dft", "known_error": "In our tests of r²SCAN on nine mostly stiff crystals without moments, the gap's dE/d ln V was on average 1.0 eV from the measured one and its dE/dP 7 meV per GPa, though a soft crystal's error per GPa can be many times that."}, "notes": ["The slopes leave out spin–orbit coupling, which can change them."], "caution": "Some of these results are doubtful; see the notes after them.", "values": {"gap_slope_with_pressure_meV_per_GPa": -48.8, "gap_slope_with_log_volume_eV": 0.95, "least_direct_gap_slope_with_log_volume_eV": 0.95, "hydrostatic_bulk_modulus_GPa": 19.4}, "structure": {"cell": {"a": 12.973, "b": 9.917, "c": 6.657}, "sites": [["K", "8d", 0.1397, 0.0012, 0.1753], ["Re", "4c", 0.4042, 0.25, 0.1675], ["O", "4c", 0.0041, 0.25, 0.489], ["Cl", "4c", 0.2506, 0.25, 0.4004], ["Cl", "4c", 0.2739, 0.25, 0.9175], ["Cl", "4c", 0.4992, 0.25, 0.4743], ["Cl", "8d", 0.1087, 0.5107, 0.6871]], "relaxed_in": "r²SCAN+rVV10", "starting_structure": "a calculated one from the Materials Project"}, "ground_state": {"method": "r²SCAN+rVV10", "program": "dft", "energy_above_hull_meV_per_atom": 28, "band_gap_eV": 1.03, "band_gap_with_spin_orbit_eV": 0.98, "magnetic_order": "none"}, "notes_on_the_results": {"notes": ["With 2% less and more volume (steps of 0.02 in ln V), and the shape and atoms relaxed, the pressure changes by +0.41 and −0.36 GPa, which is a bulk modulus of 19.4 GPa. Each 1% of volume changes a by 0.37%, b by 0.23% and c by 0.40%.", "The r²SCAN+rVV10 gap changes by −19 meV when squeezed and by +19 meV when stretched, so dE/d ln V is 0.95 eV and dE/dP is −48.8 meV per GPa.", "The gap stays direct, so the least direct gap has nearly the same slope.", "A slope of under 1 eV in the volume is within the method's error, so even its sign is unsure.", "The remaining notes are on the crystal's structure and ground state.", "At its size, the gap in r²SCAN+rVV10 is typically 20 to 40% too narrow, by our tests, and can be under half the real one."]}, "run_times": {"this_property": ["r²SCAN+rVV10 relaxation in a fixed cell, 8 runs (36 atoms, 48 k-points): from 14 s (1 step) to 41 s (6 steps) on 16 vCPUs (AMD EPYC), summing to 3.6 min.", "r²SCAN+rVV10 single point with band energies, 3 runs (36 atoms, 12 k-points): from 12 s (bands at 19 k-points) to 31 s (bands at 68 k-points) on 16 vCPUs, summing to 67 s.", "Together these used 76 vCPU-minutes."]}}